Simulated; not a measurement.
{"formula": "La3FeAu", "space_group": "C2/m", "property": "magnetic ground state among collinear orders", "method": {"name": "r²SCAN", "program": "dft", "known_error": "On metals of V to Ni other than oxides and halides in our tests, it told rightly whether a magnet has a net moment or is an antiferromagnet in 82 of 96, made strong magnets' net moments 14% too large on average, and gave moments to 13 of 22 that have no magnetic order. Its competing phases and elements may have used any of our builds. Put on one zero, their energies agreed within 0.13 meV per atom in nine of ten, but about one magnetic run in fifty ended in another state."}, "notes": ["The moments are spins alone, and a site's is that within a sphere whose radius is about 0.4 of its atom's shortest bond.", "A label such as La1 counts that element's sites, in the structure's order.", "The values with spin–orbit coupling rest on a further run, with no atom moved and the spins started along c. All the others leave it out.", "r²SCAN puts the magnetic metals Cr, Fe and Co too low in energy beside many of their compounds, so one that has been made can seem unstable, most of all where that element is among its competing phases.", "Plain r²SCAN's moments in the antiferromagnetic metals that we tested were about right where the measured ones are large, but 1 to 2 μB too high where those are about 2 μB or less. Plain r²SCAN also gives moments, small or large, to many metals that have no magnetic order."], "caution": "Some of these results are doubtful; see the notes after them.", "structure": {"cell": {"a": 16.764, "b": 3.974, "c": 8.677, "beta": 93.06}, "sites": [["La", "4i", 0.0547, 0, 0.3123], ["La", "4i", 0.2329, 0, 0.6956], ["La", "4i", 0.4033, 0, 0.0518], ["Fe", "4i", 0.2189, 0, 0.0477], ["Au", "4i", 0.4057, 0, 0.4237]], "relaxed_in": "r²SCAN", "starting_structure": "a calculated one from the Alexandria database"}, "values": {"magnetic_order": "antiferromagnetic", "kind_of_order_is_decided_in_this_method": false, "net_moment_μB_per_formula_unit": 0.0, "site_moments_μB": {"La1": [0.16, -0.16], "La2": [0.19, -0.19], "La3": [0.17, -0.17], "Fe": [2.51, -2.51]}, "with_spin_orbit": {"sizes_of_spin_moments_μB": {"La": 0.17, "Fe": 2.51}}, "without_it_on_the_same_k_points": {"sizes_of_spin_moments_μB": {"La": 0.17, "Fe": 2.51}}, "list_of_orders": [{"order": "parallel spins", "energy_meV_per_magnetic_atom": 0}, {"order": "spins opposed in none of the Fe–Fe pairs at 2.41 Å, half at 7.35 Å and none at 8.12 Å", "energy_meV_per_magnetic_atom": 1.2}, {"order": "the ground state's order (spins opposed in none of the Fe–Fe pairs at 2.41 Å, all at 7.35 Å and none at 8.12 Å)", "energy_meV_per_magnetic_atom": 5.1}, {"order": "spins opposed in none of the Fe–Fe pairs at 2.41 Å, all at 7.35 Å and all at 8.12 Å", "energy_meV_per_magnetic_atom": 8.7}, {"order": "spins opposed in all of the Fe–Fe pairs at 2.41 Å, all at 7.35 Å and none at 8.12 Å", "energy_meV_per_magnetic_atom": 307}]}, "ground_state": {"method": "r²SCAN", "program": "dft", "energy_above_hull_meV_per_atom": 116}, "notes_on_the_results": {"notes": ["By their coarse meshes of k-points, the list's energies can be several meV off.", "The magnetic order is undecided, since the lowest states are too close to rank with confidence. One of them has a net moment of 0.9 μB per formula unit, and the values are for another. Spins are parallel out to 6.12 Å, and opposed in all of the Fe–Fe pairs at 7.34 Å and in none at 7.95 Å. The spins form alternating (101) layers, 3.8 Å apart.", "This is the lowest state found from 12 collinear starts. The list's distances and energies, per Fe, are from rougher runs with fewer k-points, on the structure relaxed from parallel spins. With the two compared states relaxed and with the full k-points, this state lies 3.3 meV per Fe below parallel spins. The list leaves out further states, from +36 up."]}}